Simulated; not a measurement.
{"material": "amorphous Ta₆₉Si₂₃Al₈ oxide", "nominal_atomic_percent": {"Al": 2.42, "O": 69.74, "Si": 6.96, "Ta": 20.88}, "how_its_cells_were_made": "The learned potential PET-MAD-S 1.6 cooled 6 melts of about 101 atoms (starting temperature 4200 to 4500 K) at 93 to 98 K/ps, with its pressure corrected to DFT's, to 45% of their starting temperature, and then to 300 K in a few ps. VASP, in r²SCAN+rVV10 without spin, then relaxed each glass's atoms and volume at 0 K. Springs kept the hot anions from pairing. So fast a quench leaves more disorder than a real glass has, and the composition may really crystallise or unmix.", "cell": "Number 4 of 6. One cell's values scatter about the glass's.", "atoms_in_the_cell": {"Al": 2, "O": 67, "Si": 7, "Ta": 20}, "structure": {"method": "A learned potential's quench, last relaxed in r²SCAN+rVV10 by our DFT code.", "cubic_cell_side_angstrom": 11.05, "positions_angstrom": {"Al": [[6.01, 2.83, 8.65], [0.86, 6.72, 10.6]], "O": [[0.89, 5.07, 5.62], [8.64, 3.67, 3.48], [9.16, 6.1, 4.6], [8.07, 7.99, 9.49], [2.72, 0.59, 10.49], [8.58, 4.19, 6.19], [3.92, 5.31, 5.19], [6.51, 8.88, 0.37], [8.21, 1.14, 4.11], [6.69, 1.6, 7.59], [3.82, 6.77, 2.52], [8.38, 5.56, 8.61], [10.92, 5.4, 2.95], [0.61, 0.69, 9.14], [0.22, 4.01, 8.11], [3.7, 0.22, 7.44], [9.16, 1.98, 1.19], [4.93, 1.86, 0.84], [7.91, 0.16, 9.73], [6.72, 5.18, 4.99], [8.6, 4.36, 0.46], [6.57, 6.35, 10.8], [4.88, 4.16, 2.91], [1.07, 10.33, 6.63], [1.63, 7.02, 3.77], [6.89, 2.56, 10.18], [2.88, 9.41, 9.26], [8.63, 7.47, 1.49], [6.34, 10.42, 5.35], [9.72, 2.59, 9.7], [2.32, 3.99, 3.61], [6.95, 7.21, 6.85], [10.18, 6.59, 10.35], [9.44, 1.35, 7.35], [1.68, 5.96, 9.29], [5.28, 8.12, 9.28], [9.06, 9.89, 6.96], [9.56, 9.93, 0.97], [10.02, 7.34, 7.76], [1.97, 3.32, 9.81], [0.84, 10.78, 0.83], [0.03, 3.68, 0.6], [10.99, 8.07, 5.52], [2.76, 4.33, 7.51], [5.54, 7.64, 4.53], [2.76, 3.25, 1.35], [2.89, 9.36, 2.21], [0.16, 9.25, 8.99], [5.08, 10.25, 2.95], [10.47, 0.2, 3.03], [5.99, 4.36, 7.83], [1.26, 2.01, 6.69], [7.14, 0.21, 1.57], [1.47, 8.28, 0.13], [0.32, 8.72, 2.49], [2.99, 10.6, 4.65], [5.43, 1.7, 3.68], [0.16, 2.78, 3.11], [3.04, 0.94, 2.54], [5.28, 10.95, 9.9], [6.66, 5.89, 2.52], [1.51, 5.98, 1.09], [3.28, 2.33, 5.1], [4.43, 2.58, 9.29], [4.35, 8.73, 6.83], [7.69, 9.48, 3.35], [6.48, 9.87, 7.74]], "Si": [[6.59, 7.87, 10.15], [3.52, 10.55, 3.09], [1.65, 4.49, 8.71], [10.89, 10.15, 1.92], [9.63, 3.15, 0.12], [8.28, 4.71, 4.64], [9.23, 6.88, 9.08]], "Ta": [[6.38, 0.98, 10.99], [3.81, 2.63, 3.08], [7.32, 5.34, 7.06], [10.88, 2.1, 8.21], [1.36, 10.19, 10.14], [7.76, 5.9, 1.09], [2.01, 7.73, 2.07], [10.67, 9.05, 7.13], [2.58, 4.11, 5.66], [5.03, 5.94, 3.66], [1.06, 4.23, 2.08], [9.56, 1.93, 3.02], [3.31, 2.28, 10.71], [7.93, 9.3, 1.57], [7.86, 0.21, 7.91], [5.99, 8.65, 6.03], [4.55, 9.77, 8.54], [0.03, 6.39, 4.62], [2.39, 0.52, 6.18], [6.58, 0.21, 3.69]]}}, "density": {"method": "The volume that VASP's r²SCAN+rVV10 gave after the learned potential's quench.", "known_error": "It was 4% from the measured density (root mean square) in 45 oxide glasses and dense films.", "g_per_cm3": 6.08}, "thermal_conductivity": {"method": "Calculated by the harmonic theory of Allen and Feldman, in r²SCAN+rVV10 without spin, by our plane-wave PAW DFT code. That relaxed the cell's atoms again at its volume, to 0.003 eV/Å, and found its force constants by perturbation theory, at 500 eV and Γ. They were interpolated to 4×4×4 wavevectors, with the long-ranged forces of the Born charges. A mode's diffusivity sums its couplings to the others by the heat flux, and we gave that sum's delta function a Gaussian's standard deviation of 1.2 meV, which is four spacings of the lower half of the modes. The modes have Bose–Einstein statistics, and the structure is frozen at every temperature. Anharmonicity, the long free paths of sound waves, any electrons' heat and a film's interfaces are left out.", "known_error": "It usually reads low, and it failed its check on films. For about 55 bulk oxide glasses at room temperature, it gave a median 0.8 of the measured value, and 0.65 to 1.1 for eight in ten. About a quarter of those were measured as diffusivities, which we multiplied by our own heat capacities. For 19 oxide and nitride films the median was 0.8 too, but that range was 0.5 to 1.6, and it predicted the changes between one laboratory's films no better than assuming none. In–Zn and In–Ga–Zn oxides read 0.45 to 0.75, and no oxide of Hf or Zr could be checked. Other temperatures are nearly unchecked, and the cold values can be much lower still, as Si₃N₄'s was at 100 K.", "cautions": ["Some of these results are doubtful; see the notes after them."], "at_300_k_w_per_m_k": 0.606, "along_x_y_and_z_at_300_k_w_per_m_k": [0.623, 0.647, 0.549], "by_temperature_w_per_m_k": {"100 K": 0.321, "150 K": 0.427, "200 K": 0.504, "250 K": 0.562, "300 K": 0.606, "400 K": 0.669, "500 K": 0.708, "600 K": 0.733}, "notes_on_the_results": {"cautions": ["In this cell, some interpolated modes away from Γ are imaginary, and are left out."]}}, "dielectric_response": {"method": "Perturbation theory in r²SCAN+rVV10 by our DFT code, on a shifted 2×2×2 mesh, with the ions' part from the harmonic modes at Γ. One soft mode can dominate that part in a cell.", "known_error": "These weren't themselves checked against measurements. In 356 oxide cells both constants were a median 2% above those of a method in VASP, whose static constant erred by about 25% against measured oxides. That one was 1.6 to 1.8 times too high for five of nine films with much La or Zr, and only 0.4 to 0.6 of the four highest measured constants, those of Nb₂O₅, SrTa₂O₆, LaLuO₃ and a bismuth borate.", "electronic_dielectric_constant": 3.62, "static_dielectric_constant": 15.8, "mean_born_charges_e": {"Al": 3.04, "O": -2.24, "Si": 3.81, "Ta": 5.86}}, "run_times": ["r²SCAN+rVV10 relaxation, perturbation theory with a field and Allen–Feldman sums in our DFT code (96 atoms): 562 s on 16 vCPUs (AMD EPYC)."]}